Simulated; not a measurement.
{"material": "amorphous Al₀.₈Ge₀.₂O₁.₁₆N₀.₂₉ on GaN", "family": "amorphous insulators on GaN and silicon carbide", "design": {"channel": "GaN", "host": "Al", "guest": "Ge", "share": 0.2, "nitrogen": 0.2}, "what": "one periodic stack of amorphous Al₀.₈Ge₀.₂O₁.₁₆N₀.₂₉ and GaN(0001), with two interfaces", "formula": "Al44Ga120Ge11H18N138O70", "method": "Quenched from the melt with the learned potential PET-MAD, and partly relaxed in r²SCAN with the channel's inner planes held. The barriers use this stack's line-up, HSE06 edges for the channel, and dielectric-dependent PBE0 edges for the vibrating glass. The channel is two mirrored halves, whose backs are capped with hydrogen and face each other across a gap.", "check_against_measurements": {"summary": "Barriers for holes were compared with 18 photoemission values from three groups, mostly of simple oxides on GaN. A change of insulator within one group's values was 0.63 eV off, against 1.03 eV for predicting no change, but among the metal oxides alone it was hardly better than predicting no change. Barriers for electrons failed the same check (1.6 eV off, no better than no change), and oxynitrides, the interface's own dipole and the other properties are unchecked.", "properties": {"barrier for holes": {"bar": "missed, with an error in a change of 0.63 eV, where 0.5 was allowed and predicting no change gives 1.03", "least_change_taken_as_resolved": "0.65 eV"}}, "failed": {"barrier for electrons": "an error in a change of 1.63 eV, against a bar of 0.50 and 1.60 for predicting no change"}}, "known_limit": "Against 12 measured cases on GaN and SiC, ten of this method's conduction edges were within about 0.8 eV, as often high as low. MgO's was about 3 eV too low, and that of an oxide of Al and Ti 1.5 eV too high. So a change in the barrier for electrons between insulators was no better than predicting none.", "caveats": ["By our own rule, a cell is partly crystallised if its cations' strongest Bragg peak is over half a perfect crystal's. Glassy ones have 0.15 to 0.4 of it, and some lie between.", "The hybrid's gaps of these glasses can miss those of real films by about 2 eV either way. Silica's is 9.9 eV against a measured 8.9 (Afanas'ev and Stesmans, 2000), and MgO's barriers on GaN are 2.3 eV for holes and 0.1 for electrons, against a measured 1.2 and 2.8 (Supardan and colleagues, 2019)."], "against_photoemission": "This very pair wasn't compared. In the check's Al₂O₃ on GaN, the insulator's conduction edge over the channel's valence edge is 0.13 eV above the median of 3 series of measurements (whose values span 0.8 eV), and the barrier for holes is within 0.1 eV of the median of 2 series of measurements (whose values span 0.8 eV). Nitrogen moves the valence edge, and this design may miss by another amount.", "quench_ps": 13.8, "partly_crystallised": false, "strongest_bragg_peak_of_the_cations": 0.182, "barriers_ev": {"electrons": 2.058, "holes": 0.379}, "r2scan_gap_at_one_k_point_ev": 0.916, "largest_force_left_ev_angstrom": 0.109, "structure_from_learned_potential": {"lattice_angstrom": [[9.567, 5.524, 0.0], [-9.567, 5.524, 0.0], [0.0, 0.0, 48.27]], "sites_fractional": [["Ga", 0.9989, 0.5002, 0.5799], ["Ga", 0.1657, 0.8364, 0.5815], ["Ga", 0.998, 0.9945, 0.5806], ["Ga", 0.1669, 0.3368, 0.5801], ["Ga", 0.3331, 0.6721, 0.5812], ["Ga", 0.3332, 0.1709, 0.5823], ["Ga", 0.4977, 0.5041, 0.5799], ["Ga", 0.6653, 0.8332, 0.5802], ["Ga", 0.4963, 0.9995, 0.5786], ["Ga", 0.6646, 0.3307, 0.5831], ["Ga", 0.8385, 0.6675, 0.5819], ["Ga", 0.8297, 0.1629, 0.5789], ["N", 0.165, 0.6687, 0.5679], ["N", 0.3309, 0.0042, 0.5678], ["N", 0.1629, 0.1667, 0.5685], ["N", 0.3314, 0.5041, 0.5668], ["N", 0.5003, 0.834, 0.5671], ["N", 0.5015, 0.3374, 0.5686], ["N", 0.6699, 0.6675, 0.5689], ["N", 0.8327, 0.9973, 0.5671], ["N", 0.6642, 0.1667, 0.5672], ["N", 0.8304, 0.497, 0.5681], ["N", 0.0008, 0.8319, 0.5671], ["N", 0.9979, 0.3319, 0.5681], ["Ga", 0.1667, 0.6674, 0.5274], ["Ga", 0.3323, 0.0007, 0.5274], ["Ga", 0.1663, 0.1664, 0.5277], ["Ga", 0.3331, 0.5008, 0.5269], ["Ga", 0.5, 0.8331, 0.5269], ["Ga", 0.5006, 0.3335, 0.5279], ["Ga", 0.6677, 0.6667, 0.5277], ["Ga", 0.8335, 0.9993, 0.5269], ["Ga", 0.6663, 0.1674, 0.5271], ["Ga", 0.8323, 0.4993, 0.5277], ["Ga", 0.0002, 0.8328, 0.5272], ["Ga", 0.0, 0.3333, 0.5271], ["N", 0.0, 0.5, 0.5142], ["N", 0.1667, 0.8333, 0.5142], ["N", 0.0, 0.0, 0.5142], ["N", 0.1667, 0.3333, 0.5142], ["N", 0.3333, 0.6667, 0.5142], ["N", 0.3333, 0.1667, 0.5142], ["N", 0.5, 0.5, 0.5142], ["N", 0.6667, 0.8333, 0.5142], ["N", 0.5, 0.0, 0.5142], ["N", 0.6667, 0.3333, 0.5142], ["N", 0.8333, 0.6667, 0.5142], ["N", 0.8333, 0.1667, 0.5142], ["Ga", 0.0, 0.5, 0.4737], ["Ga", 0.1667, 0.8333, 0.4737], ["Ga", 0.0, 0.0, 0.4737], ["Ga", 0.1667, 0.3333, 0.4737], ["Ga", 0.3333, 0.6667, 0.4737], ["Ga", 0.3333, 0.1667, 0.4737], ["Ga", 0.5, 0.5, 0.4737], ["Ga", 0.6667, 0.8333, 0.4737], ["Ga", 0.5, 0.0, 0.4737], ["Ga", 0.6667, 0.3333, 0.4737], ["Ga", 0.8333, 0.6667, 0.4737], ["Ga", 0.8333, 0.1667, 0.4737], ["N", 0.1667, 0.6667, 0.4604], ["N", 0.3333, 1.0, 0.4604], ["N", 0.1667, 0.1667, 0.4604], ["N", 0.3333, 0.5, 0.4604], ["N", 0.5, 0.8333, 0.4604], ["N", 0.5, 0.3333, 0.4604], ["N", 0.6667, 0.6667, 0.4604], ["N", 0.8333, 1.0, 0.4604], ["N", 0.6667, 0.1667, 0.4604], ["N", 0.8333, 0.5, 0.4604], ["N", 0.0, 0.8333, 0.4604], ["N", 1.0, 0.3333, 0.4604], ["Ga", 0.1667, 0.6667, 0.4198], ["Ga", 0.3333, 1.0, 0.4198], ["Ga", 0.1667, 0.1667, 0.4198], ["Ga", 0.3333, 0.5, 0.4198], ["Ga", 0.5, 0.8333, 0.4198], ["Ga", 0.5, 0.3333, 0.4198], ["Ga", 0.6667, 0.6667, 0.4198], ["Ga", 0.8333, 1.0, 0.4198], ["Ga", 0.6667, 0.1667, 0.4198], ["Ga", 0.8333, 0.5, 0.4198], ["Ga", 0.0, 0.8333, 0.4198], ["Ga", 1.0, 0.3333, 0.4198], ["N", 0.0, 0.5, 0.4066], ["N", 0.1667, 0.8333, 0.4066], ["N", 0.0, 0.0, 0.4066], ["N", 0.1667, 0.3333, 0.4066], ["N", 0.3333, 0.6667, 0.4066], ["N", 0.3333, 0.1667, 0.4066], ["N", 0.5, 0.5, 0.4066], ["N", 0.6667, 0.8333, 0.4066], ["N", 0.5, 0.0, 0.4066], ["N", 0.6667, 0.3333, 0.4066], ["N", 0.8333, 0.6667, 0.4066], ["N", 0.8333, 0.1667, 0.4066], ["Ga", 0.0, 0.5, 0.366], ["Ga", 0.1667, 0.8333, 0.366], ["Ga", 0.0, 0.0, 0.366], ["Ga", 0.1667, 0.3333, 0.366], ["Ga", 0.3333, 0.6667, 0.366], ["Ga", 0.3333, 0.1667, 0.366], ["Ga", 0.5, 0.5, 0.366], ["Ga", 0.6667, 0.8333, 0.366], ["Ga", 0.5, 0.0, 0.366], ["Ga", 0.6667, 0.3333, 0.366], ["Ga", 0.8333, 0.6667, 0.366], ["Ga", 0.8333, 0.1667, 0.366], ["N", 0.1667, 0.6667, 0.3528], ["N", 0.3333, 1.0, 0.3528], ["N", 0.1667, 0.1667, 0.3528], ["N", 0.3333, 0.5, 0.3528], ["N", 0.5, 0.8333, 0.3528], ["N", 0.5, 0.3333, 0.3528], ["N", 0.6667, 0.6667, 0.3528], ["N", 0.8333, 1.0, 0.3528], ["N", 0.6667, 0.1667, 0.3528], ["N", 0.8333, 0.5, 0.3528], ["N", 0.0, 0.8333, 0.3528], ["N", 1.0, 0.3333, 0.3528], ["H", 0.3333, 1.0, 0.3317], ["H", 0.1667, 0.1667, 0.3317], ["H", 0.3333, 0.5, 0.3317], ["H", 0.5, 0.8333, 0.3317], ["H", 0.6667, 0.6667, 0.3317], ["H", 0.6667, 0.1667, 0.3317], ["H", 0.8333, 0.5, 0.3317], ["H", 0.0, 0.8333, 0.3317], ["H", 1.0, 0.3333, 0.3317], ["Ga", 0.998, 0.496, 0.0009], ["Ga", 0.1675, 0.8274, 0.9992], ["Ga", 0.0036, 0.9984, 0.9982], ["Ga", 0.1639, 0.3347, 0.997], ["Ga", 0.3357, 0.666, 0.9993], ["Ga", 0.3344, 0.1676, 0.9987], ["Ga", 0.4992, 0.4964, 0.9988], ["Ga", 0.6712, 0.8361, 0.0074], ["Ga", 0.5027, 0.0031, 0.001], ["Ga", 0.6645, 0.3331, 0.0006], ["Ga", 0.8373, 0.6694, 0.0013], ["Ga", 0.8359, 0.1705, 0.9981], ["N", 0.1688, 0.6627, 0.013], ["N", 0.3323, 0.9972, 0.0123], ["N", 0.1664, 0.1679, 0.0115], ["N", 0.335, 0.5007, 0.0119], ["N", 0.5015, 0.8336, 0.0133], ["N", 0.4992, 0.3331, 0.0142], ["N", 0.6672, 0.6661, 0.013], ["N", 0.8384, 0.0027, 0.0128], ["N", 0.6668, 0.1673, 0.014], ["N", 0.8326, 0.5006, 0.0138], ["N", 0.0043, 0.8339, 0.0137], ["N", 0.0001, 0.3327, 0.0142], ["Ga", 0.1666, 0.666, 0.0536], ["Ga", 0.3328, 0.0001, 0.0532], ["Ga", 0.167, 0.1677, 0.0525], ["Ga", 0.3328, 0.4992, 0.0528], ["Ga", 0.4983, 0.8332, 0.0546], ["Ga", 0.4998, 0.3328, 0.0538], ["Ga", 0.6663, 0.6642, 0.0544], ["Ga", 0.8368, 0.0034, 0.054], ["Ga", 0.6676, 0.1674, 0.0538], ["Ga", 0.8333, 0.4994, 0.054], ["Ga", 0.0012, 0.8341, 0.0537], ["Ga", 0.0005, 0.3332, 0.0536], ["N", 0.0, 0.5, 0.0671], ["N", 0.1667, 0.8333, 0.0671], ["N", 0.0, 0.0, 0.0671], ["N", 0.1667, 0.3333, 0.0671], ["N", 0.3333, 0.6667, 0.0671], ["N", 0.3333, 0.1667, 0.0671], ["N", 0.5, 0.5, 0.0671], ["N", 0.6667, 0.8333, 0.0671], ["N", 0.5, 0.0, 0.0671], ["N", 0.6667, 0.3333, 0.0671], ["N", 0.8333, 0.6667, 0.0671], ["N", 0.8333, 0.1667, 0.0671], ["Ga", 0.0, 0.5, 0.1076], ["Ga", 0.1667, 0.8333, 0.1076], ["Ga", 0.0, 0.0, 0.1076], ["Ga", 0.1667, 0.3333, 0.1076], ["Ga", 0.3333, 0.6667, 0.1076], ["Ga", 0.3333, 0.1667, 0.1076], ["Ga", 0.5, 0.5, 0.1076], ["Ga", 0.6667, 0.8333, 0.1076], ["Ga", 0.5, 0.0, 0.1076], ["Ga", 0.6667, 0.3333, 0.1076], ["Ga", 0.8333, 0.6667, 0.1076], ["Ga", 0.8333, 0.1667, 0.1076], ["N", 0.1667, 0.6667, 0.1209], ["N", 0.3333, 1.0, 0.1209], ["N", 0.1667, 0.1667, 0.1209], ["N", 0.3333, 0.5, 0.1209], ["N", 0.5, 0.8333, 0.1209], ["N", 0.5, 0.3333, 0.1209], ["N", 0.6667, 0.6667, 0.1209], ["N", 0.8333, 1.0, 0.1209], ["N", 0.6667, 0.1667, 0.1209], ["N", 0.8333, 0.5, 0.1209], ["N", 0.0, 0.8333, 0.1209], ["N", 1.0, 0.3333, 0.1209], ["Ga", 0.1667, 0.6667, 0.1614], ["Ga", 0.3333, 1.0, 0.1614], ["Ga", 0.1667, 0.1667, 0.1614], ["Ga", 0.3333, 0.5, 0.1614], ["Ga", 0.5, 0.8333, 0.1614], ["Ga", 0.5, 0.3333, 0.1614], ["Ga", 0.6667, 0.6667, 0.1614], ["Ga", 0.8333, 1.0, 0.1614], ["Ga", 0.6667, 0.1667, 0.1614], ["Ga", 0.8333, 0.5, 0.1614], ["Ga", 0.0, 0.8333, 0.1614], ["Ga", 1.0, 0.3333, 0.1614], ["N", 0.0, 0.5, 0.1747], ["N", 0.1667, 0.8333, 0.1747], ["N", 0.0, 0.0, 0.1747], ["N", 0.1667, 0.3333, 0.1747], ["N", 0.3333, 0.6667, 0.1747], ["N", 0.3333, 0.1667, 0.1747], ["N", 0.5, 0.5, 0.1747], ["N", 0.6667, 0.8333, 0.1747], ["N", 0.5, 0.0, 0.1747], ["N", 0.6667, 0.3333, 0.1747], ["N", 0.8333, 0.6667, 0.1747], ["N", 0.8333, 0.1667, 0.1747], ["Ga", 0.0, 0.5, 0.2152], ["Ga", 0.1667, 0.8333, 0.2152], ["Ga", 0.0, 0.0, 0.2152], ["Ga", 0.1667, 0.3333, 0.2152], ["Ga", 0.3333, 0.6667, 0.2152], ["Ga", 0.3333, 0.1667, 0.2152], ["Ga", 0.5, 0.5, 0.2152], ["Ga", 0.6667, 0.8333, 0.2152], ["Ga", 0.5, 0.0, 0.2152], ["Ga", 0.6667, 0.3333, 0.2152], ["Ga", 0.8333, 0.6667, 0.2152], ["Ga", 0.8333, 0.1667, 0.2152], ["N", 0.1667, 0.6667, 0.2285], ["N", 0.3333, 1.0, 0.2285], ["N", 0.1667, 0.1667, 0.2285], ["N", 0.3333, 0.5, 0.2285], ["N", 0.5, 0.8333, 0.2285], ["N", 0.5, 0.3333, 0.2285], ["N", 0.6667, 0.6667, 0.2285], ["N", 0.8333, 1.0, 0.2285], ["N", 0.6667, 0.1667, 0.2285], ["N", 0.8333, 0.5, 0.2285], ["N", 0.0, 0.8333, 0.2285], ["N", 1.0, 0.3333, 0.2285], ["H", 0.3333, 1.0, 0.2496], ["H", 0.1667, 0.1667, 0.2496], ["H", 0.3333, 0.5, 0.2496], ["H", 0.5, 0.8333, 0.2496], ["H", 0.6667, 0.6667, 0.2496], ["H", 0.6667, 0.1667, 0.2496], ["H", 0.8333, 0.5, 0.2496], ["H", 0.0, 0.8333, 0.2496], ["H", 1.0, 0.3333, 0.2496], ["O", 0.8891, 0.0432, 0.6639], ["Al", 0.7036, 0.9142, 0.8816], ["O", 0.5251, 0.9711, 0.865], ["O", 0.3603, 0.1832, 0.9614], ["Al", 0.8648, 0.5444, 0.8805], ["O", 0.0989, 0.056, 0.8644], ["Al", 0.2503, 0.0644, 0.8473], ["N", 0.4667, 0.1606, 0.6655], ["N", 0.812, 0.1113, 0.8705], ["Al", 0.2546, 0.0297, 0.7313], ["O", 0.9723, 0.4868, 0.9619], ["Al", 0.3113, 0.5968, 0.6929], ["O", 0.2383, 0.6788, 0.7129], ["O", 0.6065, 0.9571, 0.7588], ["O", 0.6569, 0.8274, 0.6202], ["N", 0.6908, 0.3199, 0.6223], ["Al", 0.5684, 0.083, 0.7428], ["O", 0.4381, 0.3821, 0.781], ["O", 0.6388, 0.6052, 0.8152], ["Al", 0.9585, 0.1345, 0.7876], ["N", 0.1452, 0.7977, 0.9602], ["Al", 0.0908, 0.4572, 0.8902], ["O", 0.17, 0.5636, 0.9193], ["Ge", 0.502, 0.5233, 0.6915], ["O", 0.2236, 0.2432, 0.6643], ["Al", 0.7303, 0.3526, 0.8295], ["Al", 0.823, 0.9789, 0.6312], ["Al", 0.5069, 0.078, 0.8417], ["O", 0.9515, 0.9422, 0.6175], ["Al", 0.486, 0.8709, 0.9403], ["N", 0.1245, 0.2348, 0.7681], ["O", 0.8748, 0.9377, 0.8873], ["Al", 0.6748, 0.6382, 0.8521], ["Al", 0.0629, 0.1088, 0.6814], ["O", 0.8476, 0.6862, 0.8647], ["Al", 0.0497, 0.1551, 0.7352], ["O", 0.1861, 0.5254, 0.6677], ["O", 0.4839, 0.4158, 0.6608], ["O", 0.9924, 0.9607, 0.9609], ["O", 0.7843, 0.0108, 0.8054], ["O", 0.0365, 0.6013, 0.7621], ["Al", 0.988, 0.3394, 0.9476], ["Al", 0.6522, 0.1324, 0.6317], ["N", 0.2755, 0.2345, 0.8231], ["O", 0.287, 0.1028, 0.7644], ["O", 0.0071, 0.4943, 0.6195], ["O", 0.6647, 0.1063, 0.7116], ["O", 0.0259, 0.703, 0.6663], ["Al", 0.998, 0.6278, 0.7976], ["N", 0.6052, 0.7555, 0.8589], ["O", 0.702, 0.512, 0.7624], ["Al", 0.6216, 0.8828, 0.791], ["Al", 0.7887, 0.0797, 0.6912], ["Al", 0.8364, 0.6244, 0.6869], ["O", 0.9208, 0.6145, 0.7159], ["Ge", 0.2677, 0.2293, 0.7831], ["Ge", 0.1724, 0.3203, 0.8371], ["O", 0.1877, 0.3803, 0.6192], ["Ge", 0.4414, 0.6906, 0.8401], ["Al", 0.4304, 0.8426, 0.888], ["Al", 0.5928, 0.339, 0.6536], ["O", 0.4281, 0.1605, 0.8616], ["Al", 0.473, 0.4172, 0.8219], ["N", 0.3331, 0.6927, 0.621], ["Al", 0.9933, 0.127, 0.8766], ["O", 0.3121, 0.8457, 0.7664], ["O", 0.4875, 0.998, 0.6175], ["N", 0.732, 0.3564, 0.8691], ["O", 0.5803, 0.336, 0.8136], ["Al", 0.9952, 0.8705, 0.8787], ["O", 0.5112, 0.4888, 0.9613], ["O", 0.8904, 0.0442, 0.7543], ["O", 0.8378, 0.529, 0.9149], ["N", 0.4623, 0.8041, 0.8109], ["O", 0.8419, 0.776, 0.6661], ["O", 0.18, 0.8574, 0.6202], ["O", 0.6528, 0.0598, 0.664], ["Al", 0.5436, 0.3215, 0.8793], ["O", 0.1523, 0.8719, 0.861], ["O", 0.1422, 0.0907, 0.7147], ["O", 0.5751, 0.8621, 0.9102], ["O", 0.7336, 0.9073, 0.7077], ["O", 0.5501, 0.4571, 0.8581], ["O", 0.643, 0.1558, 0.9136], ["O", 0.8718, 0.4827, 0.8139], ["Al", 0.9969, 0.8204, 0.6425], ["O", 0.852, 0.6663, 0.9624], ["Al", 0.3312, 0.8548, 0.6339], ["O", 0.5391, 0.0118, 0.9624], ["O", 0.974, 0.179, 0.7046], ["O", 0.6103, 0.2229, 0.7628], ["Al", 0.8178, 0.1369, 0.8323], ["O", 0.1227, 0.9856, 0.6627], ["O", 0.3151, 0.7049, 0.8647], ["O", 0.7638, 0.4694, 0.6656], ["N", 0.6736, 0.6089, 0.7041], ["N", 0.1234, 0.3254, 0.873], ["O", 0.4667, 0.5282, 0.618], ["O", 0.9387, 0.3319, 0.9096], ["Al", 0.6752, 0.1787, 0.9492], ["Ge", 0.3297, 0.3606, 0.6354], ["Al", 0.504, 0.0459, 0.6876], ["O", 0.3468, 0.4739, 0.7088], ["O", 0.4951, 0.3333, 0.9121], ["Al", 0.1679, 0.767, 0.6904], ["O", 0.1575, 0.8496, 0.7221], ["O", 0.3534, 0.5038, 0.8303], ["O", 0.3345, 0.8741, 0.6708], ["O", 0.3593, 0.7225, 0.961], ["Al", 0.7266, 0.9123, 0.7438], ["N", 0.3352, 0.2126, 0.62], ["O", 0.679, 0.1714, 0.8262], ["Al", 0.8795, 0.5977, 0.75], ["O", 0.794, 0.1143, 0.6163], ["O", 0.1429, 0.3613, 0.961], ["N", 0.0004, 0.2344, 0.8202], ["Ge", 0.2094, 0.7055, 0.94], ["Ge", 0.3174, 0.8356, 0.8023], ["Ge", 0.0054, 0.8237, 0.9466], ["N", 0.6638, 0.3379, 0.9604], ["Al", 0.1845, 0.7302, 0.7437], ["Al", 0.8578, 0.4976, 0.6339], ["Al", 0.4945, 0.6905, 0.635], ["Al", 0.7001, 0.7672, 0.6858], ["Ge", 0.7753, 0.2358, 0.8895], ["O", 0.42, 0.0468, 0.7203], ["O", 0.0336, 0.5657, 0.8716], ["O", 0.0229, 0.8242, 0.9115], ["Ge", 0.4999, 0.3357, 0.9476], ["O", 0.357, 0.9991, 0.82], ["O", 0.8807, 0.6577, 0.6189], ["N", 0.8333, 0.1868, 0.9603], ["Ge", 0.2957, 0.1205, 0.6537], ["N", 0.1571, 0.707, 0.8166], ["O", 0.6804, 0.7807, 0.77], ["O", 0.3417, 0.845, 0.9179], ["Al", 0.1706, 0.5263, 0.6333], ["Al", 0.5802, 0.3458, 0.7765], ["Al", 0.8263, 0.5021, 0.9491], ["O", 0.909, 0.7163, 0.7809], ["Al", 0.1584, 0.7174, 0.8535], ["Al", 0.727, 0.6588, 0.7837], ["N", 0.505, 0.6836, 0.6729]]}, "structure_after_r2scan": {"lattice_angstrom": [[9.567, 5.524, 0.0], [-9.567, 5.524, 0.0], [0.0, 0.0, 48.27]], "sites_fractional": [["Ga", 0.9987, 0.5001, 0.5804], ["Ga", 0.1654, 0.8362, 0.5819], ["Ga", 0.9977, 0.994, 0.5809], ["Ga", 0.1669, 0.3362, 0.5803], ["Ga", 0.3326, 0.6715, 0.5817], ["Ga", 0.3329, 0.1705, 0.5828], ["Ga", 0.4971, 0.5039, 0.5804], ["Ga", 0.6651, 0.833, 0.5807], ["Ga", 0.4963, 0.9992, 0.5791], ["Ga", 0.6646, 0.3305, 0.5835], ["Ga", 0.8383, 0.6672, 0.5822], ["Ga", 0.8299, 0.1627, 0.5793], ["N", 0.1648, 0.6685, 0.5681], ["N", 0.331, 0.004, 0.5679], ["N", 0.1628, 0.1663, 0.5687], ["N", 0.3312, 0.5037, 0.5669], ["N", 0.5001, 0.8336, 0.5673], ["N", 0.5013, 0.3375, 0.5688], ["N", 0.6695, 0.6673, 0.5691], ["N", 0.8324, 0.9969, 0.5672], ["N", 0.6643, 0.1663, 0.5674], ["N", 0.8308, 0.497, 0.5683], ["N", 0.0006, 0.8317, 0.5673], ["N", 0.998, 0.332, 0.5682], ["Ga", 0.1667, 0.6674, 0.5277], ["Ga", 0.3324, 0.0008, 0.5276], ["Ga", 0.1662, 0.1664, 0.5279], ["Ga", 0.3332, 0.5009, 0.5271], ["Ga", 0.5, 0.833, 0.5271], ["Ga", 0.5006, 0.3337, 0.5281], ["Ga", 0.6677, 0.6667, 0.5279], ["Ga", 0.8334, 0.9992, 0.5271], ["Ga", 0.6662, 0.1673, 0.5273], ["Ga", 0.8324, 0.4993, 0.5279], ["Ga", 0.0003, 0.8328, 0.5274], ["Ga", 0.0, 0.3334, 0.5274], ["N", 0.0, 0.5, 0.5142], ["N", 0.1667, 0.8333, 0.5142], ["N", 0.0, 0.0, 0.5142], ["N", 0.1667, 0.3333, 0.5142], ["N", 0.3333, 0.6667, 0.5142], ["N", 0.3333, 0.1667, 0.5142], ["N", 0.5, 0.5, 0.5142], ["N", 0.6667, 0.8333, 0.5142], ["N", 0.5, 0.0, 0.5142], ["N", 0.6667, 0.3333, 0.5142], ["N", 0.8333, 0.6667, 0.5142], ["N", 0.8333, 0.1667, 0.5142], ["Ga", 0.0, 0.5, 0.4737], ["Ga", 0.1667, 0.8333, 0.4737], ["Ga", 0.0, 0.0, 0.4737], ["Ga", 0.1667, 0.3333, 0.4737], ["Ga", 0.3333, 0.6667, 0.4737], ["Ga", 0.3333, 0.1667, 0.4737], ["Ga", 0.5, 0.5, 0.4737], ["Ga", 0.6667, 0.8333, 0.4737], ["Ga", 0.5, 0.0, 0.4737], ["Ga", 0.6667, 0.3333, 0.4737], ["Ga", 0.8333, 0.6667, 0.4737], ["Ga", 0.8333, 0.1667, 0.4737], ["N", 0.1667, 0.6667, 0.4604], ["N", 0.3333, 1.0, 0.4604], ["N", 0.1667, 0.1667, 0.4604], ["N", 0.3333, 0.5, 0.4604], ["N", 0.5, 0.8333, 0.4604], ["N", 0.5, 0.3333, 0.4604], ["N", 0.6667, 0.6667, 0.4604], ["N", 0.8333, 1.0, 0.4604], ["N", 0.6667, 0.1667, 0.4604], ["N", 0.8333, 0.5, 0.4604], ["N", 0.0, 0.8333, 0.4604], ["N", 1.0, 0.3333, 0.4604], ["Ga", 0.1667, 0.6667, 0.4198], ["Ga", 0.3333, 1.0, 0.4198], ["Ga", 0.1667, 0.1667, 0.4198], ["Ga", 0.3333, 0.5, 0.4198], ["Ga", 0.5, 0.8333, 0.4198], ["Ga", 0.5, 0.3333, 0.4198], ["Ga", 0.6667, 0.6667, 0.4198], ["Ga", 0.8333, 1.0, 0.4198], ["Ga", 0.6667, 0.1667, 0.4198], ["Ga", 0.8333, 0.5, 0.4198], ["Ga", 0.0, 0.8333, 0.4198], ["Ga", 1.0, 0.3333, 0.4198], ["N", 0.0, 0.5, 0.4066], ["N", 0.1667, 0.8333, 0.4066], ["N", 0.0, 0.0, 0.4066], ["N", 0.1667, 0.3333, 0.4066], ["N", 0.3333, 0.6667, 0.4066], ["N", 0.3333, 0.1667, 0.4066], ["N", 0.5, 0.5, 0.4066], ["N", 0.6667, 0.8333, 0.4066], ["N", 0.5, 0.0, 0.4066], ["N", 0.6667, 0.3333, 0.4066], ["N", 0.8333, 0.6667, 0.4066], ["N", 0.8333, 0.1667, 0.4066], ["Ga", 0.0, 0.5, 0.366], ["Ga", 0.1667, 0.8333, 0.366], ["Ga", 0.0, 0.0, 0.366], ["Ga", 0.1667, 0.3333, 0.366], ["Ga", 0.3333, 0.6667, 0.366], ["Ga", 0.3333, 0.1667, 0.366], ["Ga", 0.5, 0.5, 0.366], ["Ga", 0.6667, 0.8333, 0.366], ["Ga", 0.5, 0.0, 0.366], ["Ga", 0.6667, 0.3333, 0.366], ["Ga", 0.8333, 0.6667, 0.366], ["Ga", 0.8333, 0.1667, 0.366], ["N", 0.1667, 0.6667, 0.3528], ["N", 0.3333, 1.0, 0.3528], ["N", 0.1667, 0.1667, 0.3528], ["N", 0.3333, 0.5, 0.3528], ["N", 0.5, 0.8333, 0.3528], ["N", 0.5, 0.3333, 0.3528], ["N", 0.6667, 0.6667, 0.3528], ["N", 0.8333, 1.0, 0.3528], ["N", 0.6667, 0.1667, 0.3528], ["N", 0.8333, 0.5, 0.3528], ["N", 0.0, 0.8333, 0.3528], ["N", 1.0, 0.3333, 0.3528], ["H", 0.3333, 1.0, 0.3317], ["H", 0.1667, 0.1667, 0.3317], ["H", 0.3333, 0.5, 0.3317], ["H", 0.5, 0.8333, 0.3317], ["H", 0.6667, 0.6667, 0.3317], ["H", 0.6667, 0.1667, 0.3317], ["H", 0.8333, 0.5, 0.3317], ["H", 0.0, 0.8333, 0.3317], ["H", 1.0, 0.3333, 0.3317], ["Ga", 0.997, 0.496, 0.001], ["Ga", 0.1669, 0.8274, 0.9991], ["Ga", 0.0032, 0.9981, 0.9985], ["Ga", 0.1636, 0.3348, 0.9971], ["Ga", 0.335, 0.6662, 0.9993], ["Ga", 0.3341, 0.1674, 0.9989], ["Ga", 0.4986, 0.4957, 0.9989], ["Ga", 0.6711, 0.8361, 0.007], ["Ga", 0.5031, 0.0031, 0.0009], ["Ga", 0.6638, 0.3328, 0.0006], ["Ga", 0.8369, 0.6695, 0.0014], ["Ga", 0.837, 0.1718, 0.9979], ["N", 0.1684, 0.6627, 0.0131], ["N", 0.3326, 0.9972, 0.0123], ["N", 0.1664, 0.1679, 0.0117], ["N", 0.3351, 0.5011, 0.012], ["N", 0.5014, 0.8336, 0.0134], ["N", 0.499, 0.3327, 0.0143], ["N", 0.667, 0.6661, 0.013], ["N", 0.8383, 0.0031, 0.0128], ["N", 0.6673, 0.1674, 0.0139], ["N", 0.8321, 0.5007, 0.0139], ["N", 0.004, 0.8336, 0.0139], ["N", 0.0004, 0.3336, 0.0144], ["Ga", 0.1665, 0.6659, 0.0535], ["Ga", 0.3328, 0.0001, 0.0531], ["Ga", 0.167, 0.1677, 0.0525], ["Ga", 0.3327, 0.4993, 0.0527], ["Ga", 0.4983, 0.8333, 0.0545], ["Ga", 0.4997, 0.3328, 0.0538], ["Ga", 0.6662, 0.6642, 0.0543], ["Ga", 0.8368, 0.0035, 0.0539], ["Ga", 0.6676, 0.1675, 0.0537], ["Ga", 0.8331, 0.4994, 0.0539], ["Ga", 0.0012, 0.834, 0.0537], ["Ga", 0.0004, 0.3333, 0.0537], ["N", 0.0, 0.5, 0.0671], ["N", 0.1667, 0.8333, 0.0671], ["N", 0.0, 0.0, 0.0671], ["N", 0.1667, 0.3333, 0.0671], ["N", 0.3333, 0.6667, 0.0671], ["N", 0.3333, 0.1667, 0.0671], ["N", 0.5, 0.5, 0.0671], ["N", 0.6667, 0.8333, 0.0671], ["N", 0.5, 0.0, 0.0671], ["N", 0.6667, 0.3333, 0.0671], ["N", 0.8333, 0.6667, 0.0671], ["N", 0.8333, 0.1667, 0.0671], ["Ga", 0.0, 0.5, 0.1076], ["Ga", 0.1667, 0.8333, 0.1076], ["Ga", 0.0, 0.0, 0.1076], ["Ga", 0.1667, 0.3333, 0.1076], ["Ga", 0.3333, 0.6667, 0.1076], ["Ga", 0.3333, 0.1667, 0.1076], ["Ga", 0.5, 0.5, 0.1076], ["Ga", 0.6667, 0.8333, 0.1076], ["Ga", 0.5, 0.0, 0.1076], ["Ga", 0.6667, 0.3333, 0.1076], ["Ga", 0.8333, 0.6667, 0.1076], ["Ga", 0.8333, 0.1667, 0.1076], ["N", 0.1667, 0.6667, 0.1209], ["N", 0.3333, 1.0, 0.1209], ["N", 0.1667, 0.1667, 0.1209], ["N", 0.3333, 0.5, 0.1209], ["N", 0.5, 0.8333, 0.1209], ["N", 0.5, 0.3333, 0.1209], ["N", 0.6667, 0.6667, 0.1209], ["N", 0.8333, 1.0, 0.1209], ["N", 0.6667, 0.1667, 0.1209], ["N", 0.8333, 0.5, 0.1209], ["N", 0.0, 0.8333, 0.1209], ["N", 1.0, 0.3333, 0.1209], ["Ga", 0.1667, 0.6667, 0.1614], ["Ga", 0.3333, 1.0, 0.1614], ["Ga", 0.1667, 0.1667, 0.1614], ["Ga", 0.3333, 0.5, 0.1614], ["Ga", 0.5, 0.8333, 0.1614], ["Ga", 0.5, 0.3333, 0.1614], ["Ga", 0.6667, 0.6667, 0.1614], ["Ga", 0.8333, 1.0, 0.1614], ["Ga", 0.6667, 0.1667, 0.1614], ["Ga", 0.8333, 0.5, 0.1614], ["Ga", 0.0, 0.8333, 0.1614], ["Ga", 1.0, 0.3333, 0.1614], ["N", 0.0, 0.5, 0.1747], ["N", 0.1667, 0.8333, 0.1747], ["N", 0.0, 0.0, 0.1747], ["N", 0.1667, 0.3333, 0.1747], ["N", 0.3333, 0.6667, 0.1747], ["N", 0.3333, 0.1667, 0.1747], ["N", 0.5, 0.5, 0.1747], ["N", 0.6667, 0.8333, 0.1747], ["N", 0.5, 0.0, 0.1747], ["N", 0.6667, 0.3333, 0.1747], ["N", 0.8333, 0.6667, 0.1747], ["N", 0.8333, 0.1667, 0.1747], ["Ga", 0.0, 0.5, 0.2152], ["Ga", 0.1667, 0.8333, 0.2152], ["Ga", 0.0, 0.0, 0.2152], ["Ga", 0.1667, 0.3333, 0.2152], ["Ga", 0.3333, 0.6667, 0.2152], ["Ga", 0.3333, 0.1667, 0.2152], ["Ga", 0.5, 0.5, 0.2152], ["Ga", 0.6667, 0.8333, 0.2152], ["Ga", 0.5, 0.0, 0.2152], ["Ga", 0.6667, 0.3333, 0.2152], ["Ga", 0.8333, 0.6667, 0.2152], ["Ga", 0.8333, 0.1667, 0.2152], ["N", 0.1667, 0.6667, 0.2285], ["N", 0.3333, 1.0, 0.2285], ["N", 0.1667, 0.1667, 0.2285], ["N", 0.3333, 0.5, 0.2285], ["N", 0.5, 0.8333, 0.2285], ["N", 0.5, 0.3333, 0.2285], ["N", 0.6667, 0.6667, 0.2285], ["N", 0.8333, 1.0, 0.2285], ["N", 0.6667, 0.1667, 0.2285], ["N", 0.8333, 0.5, 0.2285], ["N", 0.0, 0.8333, 0.2285], ["N", 1.0, 0.3333, 0.2285], ["H", 0.3333, 1.0, 0.2496], ["H", 0.1667, 0.1667, 0.2496], ["H", 0.3333, 0.5, 0.2496], ["H", 0.5, 0.8333, 0.2496], ["H", 0.6667, 0.6667, 0.2496], ["H", 0.6667, 0.1667, 0.2496], ["H", 0.8333, 0.5, 0.2496], ["H", 0.0, 0.8333, 0.2496], ["H", 1.0, 0.3333, 0.2496], ["O", 0.8884, 0.0424, 0.6643], ["Al", 0.7013, 0.9114, 0.8818], ["O", 0.5212, 0.9693, 0.8654], ["O", 0.358, 0.1823, 0.9616], ["Al", 0.8614, 0.5428, 0.8805], ["O", 0.0953, 0.0534, 0.8639], ["Al", 0.2475, 0.0625, 0.847], ["N", 0.4659, 0.1623, 0.6663], ["N", 0.8081, 0.1083, 0.8706], ["Al", 0.2521, 0.0281, 0.7319], ["O", 0.9683, 0.4866, 0.9623], ["Al", 0.3099, 0.5943, 0.6934], ["O", 0.2337, 0.6758, 0.7126], ["O", 0.6037, 0.9554, 0.7589], ["O", 0.6562, 0.828, 0.6205], ["N", 0.691, 0.32, 0.6226], ["Al", 0.5659, 0.0816, 0.7431], ["O", 0.4342, 0.3804, 0.7812], ["O", 0.6353, 0.604, 0.8155], ["Al", 0.9552, 0.1335, 0.7878], ["N", 0.1419, 0.7958, 0.9603], ["Al", 0.0878, 0.4545, 0.89], ["O", 0.1605, 0.5544, 0.9209], ["Ge", 0.5026, 0.5242, 0.6919], ["O", 0.2229, 0.2432, 0.6647], ["Al", 0.7265, 0.3503, 0.8295], ["Al", 0.8228, 0.9787, 0.6317], ["Al", 0.5023, 0.0745, 0.8419], ["O", 0.9511, 0.9422, 0.6178], ["Al", 0.4828, 0.8723, 0.9399], ["N", 0.1216, 0.2358, 0.7687], ["O", 0.8724, 0.9356, 0.8874], ["Al", 0.6708, 0.6367, 0.8522], ["Al", 0.0616, 0.1088, 0.682], ["O", 0.8439, 0.6841, 0.8649], ["Al", 0.048, 0.1544, 0.7358], ["O", 0.1883, 0.5166, 0.6678], ["O", 0.4833, 0.4165, 0.6611], ["O", 0.99, 0.9585, 0.9614], ["O", 0.7802, 0.0081, 0.8055], ["O", 0.0326, 0.5974, 0.7624], ["Al", 0.9908, 0.3448, 0.9468], ["Al", 0.653, 0.1328, 0.632], ["N", 0.2732, 0.233, 0.8235], ["O", 0.2813, 0.0989, 0.7651], ["O", 0.0072, 0.4949, 0.62], ["O", 0.663, 0.1061, 0.712], ["O", 0.0259, 0.7029, 0.6665], ["Al", 0.9953, 0.6244, 0.7978], ["N", 0.5995, 0.752, 0.8595], ["O", 0.6991, 0.5101, 0.7628], ["Al", 0.6176, 0.8797, 0.7911], ["Al", 0.7882, 0.0803, 0.6918], ["Al", 0.8358, 0.6245, 0.6873], ["O", 0.9176, 0.6125, 0.7164], ["Ge", 0.2634, 0.2275, 0.7835], ["Ge", 0.1689, 0.3183, 0.8372], ["O", 0.1871, 0.3794, 0.6191], ["Ge", 0.4375, 0.6875, 0.8399], ["Al", 0.4284, 0.8375, 0.8877], ["Al", 0.5922, 0.3395, 0.654], ["O", 0.4247, 0.1583, 0.8618], ["Al", 0.4688, 0.4156, 0.8219], ["N", 0.332, 0.6926, 0.6215], ["Al", 0.9898, 0.125, 0.8761], ["O", 0.3067, 0.8413, 0.7664], ["O", 0.4878, 0.9983, 0.6178], ["N", 0.7282, 0.3549, 0.8693], ["O", 0.5771, 0.3349, 0.8138], ["Al", 0.9929, 0.8697, 0.8784], ["O", 0.509, 0.4862, 0.9616], ["O", 0.8886, 0.0424, 0.7545], ["O", 0.8342, 0.53, 0.9149], ["N", 0.4584, 0.8017, 0.811], ["O", 0.8427, 0.7765, 0.6665], ["O", 0.1799, 0.8581, 0.6203], ["O", 0.6536, 0.0621, 0.6643], ["Al", 0.5397, 0.3201, 0.879], ["O", 0.1496, 0.8697, 0.8614], ["O", 0.1405, 0.0897, 0.7151], ["O", 0.573, 0.8607, 0.9106], ["O", 0.7321, 0.9069, 0.7079], ["O", 0.5456, 0.4558, 0.8582], ["O", 0.6404, 0.154, 0.9137], ["O", 0.8691, 0.4798, 0.8142], ["Al", 0.9965, 0.821, 0.6431], ["O", 0.8492, 0.6655, 0.9626], ["Al", 0.3311, 0.8559, 0.6343], ["O", 0.5398, 0.0121, 0.9626], ["O", 0.973, 0.1791, 0.705], ["O", 0.606, 0.2216, 0.763], ["Al", 0.8133, 0.1333, 0.8323], ["O", 0.1223, 0.9861, 0.663], ["O", 0.3112, 0.7001, 0.8649], ["O", 0.7638, 0.4695, 0.6658], ["N", 0.6737, 0.6101, 0.7046], ["N", 0.1207, 0.3229, 0.8733], ["O", 0.4658, 0.5289, 0.6183], ["O", 0.9337, 0.3306, 0.9094], ["Al", 0.6763, 0.1786, 0.9489], ["Ge", 0.3289, 0.361, 0.6358], ["Al", 0.5045, 0.048, 0.6881], ["O", 0.3493, 0.4756, 0.7099], ["O", 0.4924, 0.3324, 0.912], ["Al", 0.1681, 0.7685, 0.6906], ["O", 0.1556, 0.8486, 0.7222], ["O", 0.3498, 0.5011, 0.8303], ["O", 0.3337, 0.8749, 0.671], ["O", 0.3575, 0.7246, 0.9612], ["Al", 0.7245, 0.9108, 0.7441], ["N", 0.3352, 0.2134, 0.6204], ["O", 0.675, 0.1692, 0.8267], ["Al", 0.8761, 0.5954, 0.7504], ["O", 0.7944, 0.1143, 0.6166], ["O", 0.1425, 0.363, 0.9614], ["N", 0.9965, 0.231, 0.8206], ["Ge", 0.2063, 0.7037, 0.9398], ["Ge", 0.3128, 0.8322, 0.8024], ["Ge", 0.0029, 0.8226, 0.9464], ["N", 0.6617, 0.3366, 0.9605], ["Al", 0.1796, 0.7262, 0.7438], ["Al", 0.8577, 0.4984, 0.6343], ["Al", 0.4939, 0.6909, 0.6355], ["Al", 0.6999, 0.7674, 0.686], ["Ge", 0.771, 0.2328, 0.8892], ["O", 0.4177, 0.0456, 0.7207], ["O", 0.0308, 0.5647, 0.8723], ["O", 0.0215, 0.8239, 0.9115], ["Ge", 0.4977, 0.3338, 0.9474], ["O", 0.3525, 0.9955, 0.8203], ["O", 0.8804, 0.6579, 0.6192], ["N", 0.8362, 0.191, 0.9603], ["Ge", 0.2951, 0.1216, 0.6542], ["N", 0.1537, 0.7024, 0.8169], ["O", 0.6781, 0.7788, 0.7701], ["O", 0.3373, 0.84, 0.9175], ["Al", 0.1703, 0.5245, 0.6337], ["Al", 0.576, 0.3442, 0.7767], ["Al", 0.8235, 0.5017, 0.9488], ["O", 0.9063, 0.7139, 0.7814], ["Al", 0.155, 0.7153, 0.8538], ["Al", 0.7241, 0.6571, 0.784], ["N", 0.5034, 0.6828, 0.6733]]}, "definitions": "The barrier for holes is the channel's valence edge less the insulator's, and that for electrons is the insulator's conduction edge less the channel's. By our own rule, the glass's valence edge passes over one filled level for every 20 anions, which in oxides usually puts it 0.2 to 0.7 eV under the highest, and with nitrogen can put it further. Its conduction edge passes over up to as many empty levels that are spread over fewer than ten atoms.", "run_times": ["r²SCAN and HSE06 on the channel's crystal (4 atoms): 11 s on 16 vCPUs (Intel Xeon).", "melt, quench and vibrations of the glass with PET-MAD, 6 runs (125 atoms): 2,098 to 2,444 s each on 4 vCPUs (AMD EPYC).", "r²SCAN relaxation of the glass in the DFT code, 6 runs (125 atoms): 81 to 798 s each on 16 vCPUs (AMD EPYC, Intel Xeon).", "levels of the glass in the DFT code, once with HSE06 and twice with dielectric-dependent PBE0, 6 runs (125 atoms): 201 to 594 s each on 16 vCPUs (AMD EPYC, Intel Xeon).", "melt and quench of the insulator on the channel with PET-MAD, 10 runs (311 atoms): 897 to 3,128 s each on 16 vCPUs (AMD EPYC, Intel Xeon).", "r²SCAN relaxation of the stack in the DFT code, 10 runs (401 atoms): 257 to 1,066 s each on 16 vCPUs (AMD EPYC, Intel Xeon)."]}